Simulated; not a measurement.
{"formula": "Sc2Nb2C3", "space_group": "C2/m", "property": "orbital make-up of the electronic states", "method": {"name": "r²SCAN, with Löwdin's projections of the states", "program": "our DFT code", "known_error": "In our tests on 61 crystals, our DFT code and VASP agreed within 0.05 eV on a centre and 1 point on a share nine times in ten, but another choice of orbitals often changes a share by 10 to 60% of itself, and typically moves a centre by 0.1 eV, or by 0.3 for an early metal's d and 0.7 for a metal's p."}, "notes": ["Our DFT code projects the states on free atoms' orbitals, made orthogonal by Löwdin's method, and our own script averages over energy, so counts and shares are approximate.", "A shell's centre is the mean energy of the middle 80% of its filled states, over all its element's atoms, and its marks are the means around their 10% and 90% points. Its count includes its share of the bonds, so a formally empty shell has one too.", "Energies are from the Fermi level, and states are counted down to −17 eV. A shell may have gaps between its marks, so its centre is a mean and needn't be a level. Weight in a distant band can pull a mark far out, and the centre too.", "Densities of states are of both spins, and are converged to about 5%, except beside narrow peaks and in dips. Those at the Fermi level are averaged over about 0.1 eV, so beside a steep edge they take in its tail.", "The rest of the states lies in shells that aren't named, such as most elements' outer s, or in no orbital, as between the atoms. Most metals' empty p shells aren't projected on, so their neighbours' counts and shares take in part of that weight.", "The d shell of Sc is wide enough to take in part of the neighbours' states, so its weight in the filled states and at the Fermi level can be too high."], "values": {"filled_shells": {"Sc 3d": {"electrons_per_atom": 1.8, "centre_eV": null, "lower_mark_eV": null, "upper_mark_eV": -0.4}, "Nb 4d": {"electrons_per_atom": 3.9, "centre_eV": null, "lower_mark_eV": null, "upper_mark_eV": -0.6}, "C 2p": {"electrons_per_atom": 3.3, "centre_eV": -3.16, "lower_mark_eV": -4.8, "upper_mark_eV": -1.6}}, "states_at_the_fermi_level_per_eV_per_atom": 0.46, "mean_states_per_eV_per_atom_in_ranges_from_the_fermi_level": {"−1.5 to 0 eV": 0.41, "−0.3 to 0 eV": 0.37, "0 to 0.3 eV": 0.5, "0 to 1.5 eV": 0.4}, "shares_at_the_fermi_level_percent": {"Nb 4d": 47, "Sc 3d": 34, "C 2p": 12, "the rest": 6}, "states_at_the_fermi_level_per_eV_per_atom_of_its_element": {"Sc 3d": 0.56, "Nb 4d": 0.77, "C 2p": 0.13}}, "structure": {"cell": {"a": 10.829, "b": 3.272, "c": 5.554, "beta": 103.31}, "sites": [["Sc", "4i", 0.3809, 0, 0.1358], ["Nb", "4i", 0.1397, 0, 0.3481], ["C", "2a", 0, 0, 0], ["C", "4i", 0.2531, 0, 0.7382]], "relaxed_in": "r²SCAN", "starting_structure": "a calculated one, made by putting other elements into a structure from the Materials Project or the Crystallography Open Database and relaxing it with the learned potential PET-OMat"}, "ground_state": {"method": "r²SCAN", "program": "our DFT code", "energy_above_hull_meV_per_atom": 65, "magnetic_order": "none"}, "notes_on_the_results": {"notes": ["Part of Sc 3d lies far down, among the s bands, which pull its lower mark down to −8.0 eV, and can pull its centre too, which comes out at −2.44 eV, so neither is given as a value.", "Part of Nb 4d lies far down, among the s bands, which pull its lower mark down to −8.1 eV, and can pull its centre too, which comes out at −3.12 eV, so neither is given as a value.", "Within 1.5 eV of the Fermi level the density of states, per eV and atom and averaged over about 0.1 eV, is highest (0.53) at −0.65 eV. Within 1.5 eV of the Fermi level it is lowest (0.29) at +0.40 eV.", "The remaining notes are on the crystal's structure and ground state.", "Another structure of this formula, one built by analogy with a form of Nb₂V₂C₃, in space group C2/m too but with its atoms arranged differently, lies 62 meV per atom below the crystal."]}, "run_times": {"this_property": ["Our DFT code, r²SCAN single point with density of states (7 atoms, 847 k-points, 5,292-point k-mesh for the density of states): 41 s on 16 vCPUs (AMD EPYC)."]}}